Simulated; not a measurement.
{"formula": "In3Sn", "space_group": "I4/mmm", "property": "Bader charges", "method": {"name": "r²SCAN, with Bader's analysis of the density", "program": "our DFT code", "known_error": "In our tests on over 100 crystals, our DFT code's and VASP's mean charges of an element differed by 0.01 e in the median, and by about 0.3 e at most, in perchlorates, where our DFT code's match a calculation with all the electrons."}, "notes": ["A Bader charge is not an oxidation state: in a salt it's usually smaller, and in an alloy it also counts how the atoms share the space.", "Our own script averages the atoms' charges, and gives any maximum of the density on a bond between two like atoms of a non-metal or metalloid to those atoms.", "Electrons between the atoms, as in an electride, count as an atom's unless the density has a maximum there.", "The values leave out spin–orbit coupling.", "The remaining notes are on the crystal's structure and ground state.", "r²SCAN puts grey tin, the reference for Sn, about 0.1 eV per atom too far below white tin, the metal (against the real difference in Mehl et al., arXiv:2010.07168). So a metal's formation energy can be about 0.1 eV too high for each Sn atom, as our fit to measured intermetallics also finds, with a wide scatter. That changes its energy above the hull only where elemental Sn is a competing phase."], "structure": {"cell": {"a": 4.702, "c": 9.628}, "sites": [["In", "2a", 0, 0, 0], ["In", "4d", 0, 0.5, 0.25], ["Sn", "2b", 0, 0, 0.5]], "relaxed_in": "r²SCAN", "starting_structure": "a calculated one from the Alexandria database"}, "values": {"mean_charges_e": {"In": 0.05, "Sn": -0.16}, "mean_basin_volumes_Å3": {"In": 25.9, "Sn": 28.8}}, "ground_state": {"method": "r²SCAN", "program": "our DFT code", "energy_above_hull_meV_per_atom": 76, "magnetic_order": "none"}, "run_times": {"this_property": ["Our DFT code, r²SCAN single point with Bader charges (4 atoms, 2,025 k-points): 26 s on 4 vCPUs (Intel Xeon)."]}}